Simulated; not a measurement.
{"material": "amorphous SiO₂/largely crystalline HfO₂ with an oxide layer of 75% Mg and 25% Sr", "family": "dipole layers between amorphous silica and largely crystalline hafnia", "design": {"dopant": "Sr", "codopant": "Mg", "share": 75}, "added_cations_1e14_per_cm2": {"Mg": 5.44, "Sr": 1.81}, "method": "Learned potentials made this structure. NEP89 quenched the two films, and PET-MAD relaxed them, and then, with every mass set to 25 u, melted the middle of the stack at 5000 K, held it at 3200 K for 4.5 ps, cooled it to 1400 K in 9 ps and then to 100 K, and relaxed it. r²SCAN at 500 eV (PAW, Γ point, dipole correction) then relaxed it for up to 12 steps, towards 0.12 eV/Å. Atoms tagged 0 stayed where the potentials put them, and those tagged 2 moved as one body. The undoped stacks' and crystalline oxides' values were calculated beforehand in the DFT code, with the same PAW files. A threshold shift is the vacuum step of a blank, which is the same stack with a layer of HfO₂, less this stack's.", "check_against_measurements": "This method missed its check: for six elements, differences between mean shifts were 0.32 V off, where 0.25 was allowed and predicting no change gives 0.44. That supports a large change's direction, and not its size. The other quantities are unchecked. Measured with Sr alone, in other stacks: the most negative of five caps of unknown dose (Kirsch et al., Applied Physics Letters, 2008), whose shifts were 0.25 to 0.6 V in size (Sivasubramani et al., VLSI Symposium 2007).", "limits": "There is no silicon channel, gate metal or fixed charge, and the layer was put at the interface by hand. The potentials have no explicit long-range electrostatics. PET-MAD's energies favour large dipoles more than r²SCAN's do, so it probably exaggerates differences between layers. The slab's free faces can set its gap. The melt's height is fixed by an assumed volume for each oxide, which the added thickness mostly repeats.", "note": "This is one small glass. Its step scatters from glass to glass by 0.6 to 1.2 V, depending on the layer, so only the mean of many is a prediction. A state's shares are as the DFT code divides it among the atoms, and another division would give other shares.", "zero_of_the_shifts": "The blank only adds HfO₂ to HfO₂, which should shift nothing, yet its vacuum step lies 0.26 ± 0.05 V from that of the stack with no layer, for an unknown cause. So the zero of these shifts is unsure by about that much, and those from the blank were mostly more negative than the measured ones.", "threshold_shift_of_all_cells_V": {"mean": -0.595, "standard_error": 0.08, "cells": 128, "mean_from_the_stack_with_no_layer": -0.33}, "r2SCAN": {"vacuum_step_hafnia_less_silica_eV": -0.664, "slab_gap_eV": 3.38, "highest_filled_state_shares": {"O": 0.92, "Si": 0.01, "Hf": 0.01, "Mg": 0.03, "Sr": 0.03}, "lowest_empty_state_shares": {"O": 0.44, "Si": 0.01, "Hf": 0.55, "Mg": 0.0, "Sr": 0.0}, "threshold_shift_V": -0.944, "largest_force_left_eV_per_angstrom": 0.096, "dopants": {"Mg": {"effective_coordination_number": 4.15, "oxygen_bond_angstrom": 2.004, "share_of_its_oxygens_on_Si": 0.46, "share_of_its_oxygens_on_Hf": 0.58}, "Sr": {"effective_coordination_number": 5.29, "oxygen_bond_angstrom": 2.505, "share_of_its_oxygens_on_Si": 0.7, "share_of_its_oxygens_on_Hf": 0.3}}, "Si_O_Si_bridges": 39, "oxygens_on_one_Si": 17, "O_O_bonds": 0}, "structure_from_the_learned_potentials": {"cell_angstrom": [10.5, 10.5, 28.0], "elements": "O O O Si O Si O Si O O O Si Si O Si O Si O O Si O O O Si Si O O O Si Si O Si O Si O Si O Si O Si O O Si O Si O O O O Si O O O O O O O O O O Si O Si O Si O O O O O Si O Hf Hf O Hf O O O O O O Hf O Hf Hf O Hf O Hf O O O O O Hf Hf Hf O O Hf O Hf O O O O Hf Hf O O O Hf O O O Hf O O Hf O O O Hf O O O O O O Hf O Hf O O O Hf O O Hf O O Hf O O O Mg Mg Sr O O O Mg Mg O O Sr O Mg Mg", "tags": "1110100110100011111010010000001110010101011001001011010100111100100011102221121221221211112211121112121211212121221211222122212121112122121212211111111111111111", "positions_angstrom": [[2.526, 6.051, 10.043], [5.75, 3.323, 13.997], [4.39, 0.643, 9.809], [3.048, 6.274, 8.447], [5.8, 5.804, 9.738], [3.704, 4.766, 5.981], [3.866, 1.414, 7.492], [3.507, 1.666, 10.73], [3.253, 5.723, 14.961], [5.513, 8.206, 5.367], [7.496, 6.747, 11.493], [8.765, 9.824, 6.3], [5.03, 0.634, 8.309], [2.208, 0.648, 5.543], [10.441, 6.93, 13.648], [4.501, 2.448, 11.809], [5.63, 7.242, 8.988], [6.345, 9.012, 12.586], [8.605, 1.516, 9.738], [8.962, 6.721, 6.491], [3.554, 6.813, 12.521], [8.94, 5.704, 7.77], [10.147, 10.12, 5.455], [2.338, 6.043, 11.716], [7.987, 1.631, 8.286], [7.657, 6.452, 5.52], [0.04, 3.918, 8.928], [5.44, 9.821, 7.417], [5.764, 9.775, 5.81], [8.961, 4.293, 8.567], [3.238, 10.395, 16.458], [7.088, 8.369, 11.326], [0.74, 1.545, 8.599], [3.611, 1.467, 5.892], [2.461, 5.691, 5.378], [3.851, 7.013, 14.143], [8.666, 0.412, 7.489], [1.047, 1.262, 12.283], [1.766, 6.825, 7.625], [0.495, 0.014, 8.824], [6.324, 6.992, 7.564], [8.2, 4.605, 9.964], [6.012, 2.92, 12.483], [6.371, 1.542, 8.359], [6.106, 6.777, 5.959], [2.442, 0.746, 11.57], [8.414, 3.063, 7.637], [5.112, 5.533, 5.556], [0.461, 9.672, 10.085], [1.471, 6.856, 6.016], [6.185, 8.398, 9.943], [8.376, 9.257, 10.987], [4.819, 0.511, 5.215], [2.18, 4.573, 12.266], [8.879, 8.308, 6.896], [6.439, 4.342, 11.798], [3.632, 4.993, 7.602], [3.628, 3.132, 5.569], [0.935, 6.973, 12.26], [0.325, 2.273, 11.114], [2.347, 9.416, 15.528], [3.178, 8.493, 14.506], [1.202, 9.896, 5.962], [1.726, 8.403, 5.482], [6.995, 5.391, 10.735], [1.096, 9.805, 7.566], [4.09, 7.516, 8.645], [7.354, 10.024, 5.483], [10.293, 0.222, 12.599], [2.568, 2.757, 9.9], [0.923, 2.76, 9.677], [10.402, 6.494, 5.749], [4.09, 9.33, 22.351], [9.347, 9.326, 22.363], [5.237, 0.577, 22.785], [2.806, 9.354, 18.527], [8.894, 4.085, 18.108], [0.31, 2.325, 20.967], [9.041, 6.257, 16.639], [5.562, 5.829, 20.966], [5.233, 4.08, 22.78], [4.312, 7.89, 18.537], [4.086, 5.827, 22.35], [8.093, 2.326, 20.78], [5.97, 9.247, 18.37], [1.428, 0.577, 21.249], [9.345, 7.777, 18.73], [2.588, 4.32, 16.38], [1.184, 10.28, 14.848], [5.18, 5.959, 18.691], [0.313, 9.327, 20.968], [8.088, 5.829, 20.779], [1.218, 0.263, 19.009], [6.564, 4.239, 19.205], [7.989, 10.41, 14.625], [1.422, 7.576, 21.245], [7.701, 2.522, 18.473], [4.388, 1.562, 16.585], [6.722, 7.452, 19.214], [2.796, 0.582, 22.724], [9.821, 9.629, 14.71], [10.49, 7.572, 22.778], [1.007, 2.349, 18.256], [5.232, 7.578, 22.782], [0.397, 7.705, 15.036], [6.338, 2.173, 17.038], [8.051, 0.578, 22.742], [6.177, 9.398, 14.585], [4.087, 2.327, 22.353], [2.945, 2.462, 17.712], [2.836, 5.824, 20.762], [0.81, 3.236, 16.481], [1.424, 4.075, 21.246], [2.841, 9.338, 20.763], [8.426, 3.344, 15.145], [5.568, 9.33, 20.971], [9.39, 9.947, 18.775], [3.558, 2.918, 15.31], [2.793, 4.079, 22.719], [9.344, 2.323, 22.363], [0.308, 5.824, 20.963], [1.896, 8.55, 16.848], [8.047, 7.578, 22.736], [6.678, 4.078, 21.262], [10.49, 4.074, 22.781], [1.234, 4.029, 19.211], [2.84, 2.325, 20.762], [3.629, 5.098, 17.929], [2.794, 7.579, 22.714], [9.515, 1.462, 18.293], [0.17, 7.438, 17.147], [1.524, 7.696, 19.117], [9.342, 5.824, 22.362], [9.717, 9.473, 16.834], [8.046, 4.077, 22.736], [8.097, 9.335, 20.78], [8.163, 5.993, 18.425], [10.494, 0.574, 22.783], [9.815, 5.524, 13.985], [6.682, 0.579, 21.266], [1.166, 5.744, 17.052], [5.567, 2.328, 20.972], [6.677, 7.578, 21.263], [7.373, 0.246, 18.949], [4.512, 0.085, 18.517], [6.424, 8.995, 16.55], [7.048, 1.949, 14.946], [2.01, 5.794, 18.866], [6.937, 5.368, 14.907], [6.461, 5.882, 17.252], [7.238, 1.881, 12.43], [1.382, 2.242, 13.472], [9.716, 4.375, 16.235], [3.097, 3.284, 13.422], [5.411, 7.318, 14.469], [5.351, 0.635, 14.936], [9.676, 3.403, 13.119], [9.416, 8.172, 13.263], [8.355, 0.659, 11.409], [10.176, 8.831, 11.568]]}, "structure_after_r2SCAN": {"cell_angstrom": [10.5, 10.5, 28.0], "elements": "O O O Si O Si O Si O O O Si Si O Si O Si O O Si O O O Si Si O O O Si Si O Si O Si O Si O Si O Si O O Si O Si O O O O Si O O O O O O O O O O Si O Si O Si O O O O O Si O Hf Hf O Hf O O O O O O Hf O Hf Hf O Hf O Hf O O O O O Hf Hf Hf O O Hf O Hf O O O O Hf Hf O O O Hf O O O Hf O O Hf O O O Hf O O O O O O Hf O Hf O O O Hf O O Hf O O Hf O O O Mg Mg Sr O O O Mg Mg O O Sr O Mg Mg", "tags": "1110100110100011111010010000001110010101011001001011010100111100100011102221121221221211112211121112121211212121221211222122212121112122121212211111111111111111", "positions_angstrom": [[2.467, 5.988, 9.953], [5.916, 3.205, 14.012], [4.397, 0.646, 9.816], [3.048, 6.274, 8.447], [5.781, 5.786, 9.747], [3.704, 4.766, 5.981], [3.866, 1.414, 7.492], [3.545, 1.697, 10.737], [3.404, 5.48, 14.668], [5.513, 8.206, 5.367], [7.579, 6.754, 11.361], [8.765, 9.824, 6.3], [5.03, 0.634, 8.309], [2.208, 0.648, 5.543], [10.294, 6.918, 13.354], [4.528, 2.553, 11.766], [5.625, 7.218, 8.979], [6.634, 9.16, 12.34], [8.627, 1.503, 9.729], [8.962, 6.721, 6.491], [3.536, 6.669, 12.308], [8.94, 5.704, 7.77], [10.147, 10.12, 5.455], [2.227, 6.017, 11.584], [7.987, 1.631, 8.286], [7.657, 6.452, 5.52], [0.04, 3.918, 8.928], [5.44, 9.821, 7.417], [5.764, 9.775, 5.81], [8.961, 4.293, 8.567], [3.296, 10.23, 16.23], [7.277, 8.363, 11.11], [0.824, 1.617, 8.475], [3.611, 1.467, 5.892], [2.461, 5.691, 5.378], [3.961, 6.821, 13.901], [8.666, 0.412, 7.489], [1.028, 1.276, 12.261], [1.766, 6.825, 7.625], [0.637, 0.1, 8.823], [6.324, 6.992, 7.564], [8.18, 4.557, 9.958], [6.045, 2.905, 12.466], [6.371, 1.542, 8.359], [6.106, 6.777, 5.959], [2.519, 0.849, 11.683], [8.414, 3.063, 7.637], [5.112, 5.533, 5.556], [0.796, 9.843, 10.131], [1.471, 6.856, 6.016], [6.23, 8.403, 9.85], [8.575, 9.172, 10.628], [4.819, 0.511, 5.215], [1.906, 4.57, 12.125], [8.879, 8.308, 6.896], [6.504, 4.394, 11.881], [3.632, 4.993, 7.602], [3.628, 3.132, 5.569], [0.883, 7.021, 12.041], [0.376, 2.204, 11.002], [2.45, 9.243, 15.27], [3.311, 8.292, 14.312], [1.202, 9.896, 5.962], [1.726, 8.403, 5.482], [7.0, 5.381, 10.725], [1.096, 9.805, 7.566], [4.09, 7.516, 8.645], [7.354, 10.024, 5.483], [10.272, 0.221, 12.507], [2.621, 2.768, 9.868], [0.983, 2.781, 9.621], [10.402, 6.494, 5.749], [4.191, 9.113, 22.072], [9.448, 9.108, 22.084], [5.338, 0.36, 22.506], [2.914, 9.131, 18.238], [8.991, 3.871, 17.922], [0.412, 2.108, 20.687], [9.164, 5.987, 16.384], [5.664, 5.612, 20.687], [5.334, 3.862, 22.501], [4.416, 7.678, 18.25], [4.187, 5.609, 22.071], [8.194, 2.108, 20.501], [6.067, 9.035, 18.096], [1.529, 0.36, 20.969], [9.44, 7.569, 18.442], [2.685, 4.074, 16.187], [1.326, 10.091, 14.517], [5.296, 5.733, 18.426], [0.415, 9.11, 20.689], [8.189, 5.611, 20.5], [1.346, 0.041, 18.757], [6.643, 4.012, 18.933], [8.058, 10.364, 14.491], [1.524, 7.358, 20.965], [7.806, 2.292, 18.236], [4.488, 1.383, 16.296], [6.824, 7.244, 18.941], [2.898, 0.364, 22.444], [9.895, 9.596, 14.508], [10.591, 7.354, 22.499], [1.156, 2.118, 18.077], [5.334, 7.36, 22.502], [0.336, 7.552, 14.765], [6.453, 1.938, 16.794], [8.152, 0.36, 22.462], [6.285, 9.277, 14.348], [4.189, 2.109, 22.074], [3.094, 2.298, 17.475], [2.937, 5.606, 20.482], [0.923, 2.976, 16.325], [1.525, 3.858, 20.966], [2.943, 9.121, 20.484], [8.605, 3.176, 14.918], [5.669, 9.113, 20.692], [9.5, 9.746, 18.528], [3.587, 2.711, 15.028], [2.894, 3.861, 22.44], [9.446, 2.105, 22.084], [0.409, 5.607, 20.684], [1.963, 8.355, 16.556], [8.149, 7.36, 22.457], [6.779, 3.86, 20.983], [10.591, 3.857, 22.501], [1.359, 3.85, 18.937], [2.942, 2.108, 20.483], [3.74, 4.906, 17.669], [2.895, 7.362, 22.434], [9.638, 1.26, 18.076], [0.247, 7.227, 16.852], [1.618, 7.485, 18.834], [9.443, 5.606, 22.083], [9.837, 9.322, 16.606], [8.148, 3.859, 22.457], [8.198, 9.118, 20.501], [8.267, 5.786, 18.167], [10.595, 0.357, 22.504], [9.487, 5.585, 13.49], [6.784, 0.361, 20.986], [1.284, 5.548, 16.748], [5.668, 2.11, 20.693], [6.779, 7.361, 20.984], [7.478, 0.03, 18.675], [4.622, -0.139, 18.242], [6.551, 8.774, 16.279], [7.208, 1.812, 14.796], [2.128, 5.609, 18.582], [7.14, 5.288, 14.66], [6.576, 5.673, 16.992], [7.236, 1.856, 12.25], [1.198, 2.319, 13.431], [9.832, 4.074, 16.1], [2.916, 3.346, 13.267], [5.539, 7.176, 14.082], [5.382, 0.441, 14.67], [9.509, 3.418, 12.73], [9.377, 8.249, 13.027], [8.306, 0.523, 11.341], [10.326, 8.852, 11.389]]}, "run_times": ["melt and quench of 2 cells with the learned potential PET-MAD, 64 runs (160 atoms): 2,382 to 5,599 s each on 4 vCPUs (AMD EPYC, Intel Xeon).", "r²SCAN relaxation, 128 runs (160 atoms): 110 to 929 s each on 16 vCPUs (AMD EPYC, Intel Xeon).", "HSE06 single point, 4 runs (160 atoms): 426 to 671 s each on 16 vCPUs (AMD EPYC)."]}